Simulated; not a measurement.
{"formula": "Sc2ZrCo", "space_group": "Pnma", "property": "relaxed structure and formation energy", "method": {"name": "r²SCAN", "program": "dft", "known_error": "On alloys and other crystals with few anions or none in our tests, it missed measured formation enthalpies by 0.05 eV per atom and volumes by 1.5% on average. Its competing phases and elements may have used any of our builds. Put on one zero, their energies agreed within 0.13 meV per atom in nine of ten, but about one magnetic run in fifty ended in another state."}, "notes": ["A learned potential took the relaxation's first steps, and DFT finished it. No distortion of lower symmetry was looked for, except any that an order of spins or orbitals brings, so the crystal may be unstable against one.", "The hull is built from a list of measured and predicted phases of these elements, in the same method. Most of those were relaxed by a learned potential and then loosely by DFT, which in a few left the potential's cell as it was.", "In our tests the cohesive energies of 22 transition metals missed by 0.4 eV per atom on average, and a compound carries its elements' errors in proportion.", "The states at the Fermi level are averaged over about 0.1 eV.", "The formation energy is relative to hcp Sc (ferromagnetic in r²SCAN, unlike the real metal; the moments lower that metal by about 40 meV per Sc atom), ω-Zr (lower in r²SCAN than its usual form) and ferromagnetic fcc Co (lower in r²SCAN than its usual form).", "Our list of phases has no other structure of this formula, so none was compared.", "r²SCAN puts the magnetic metals Cr, Fe and Co too low in energy beside many of their compounds, so one that has been made can seem unstable, most of all where that element is among its competing phases. In our tests, the formation energies of CoSb, Co₂P, Zr₂Co, HfCo₂, FeGe, FeSi and Cr₃Si lay about 0.1 to 0.2 eV per atom above measured ones, but those of Pt's alloys with Cr or Fe (CrPt₃, FePt, FePt₃ and Fe₃Pt) lay about as far below."], "values": {"formation_energy_eV_per_atom": -0.126, "energy_above_hull_meV_per_atom": 49, "cohesive_energy_eV_per_atom": 4.74, "band_gap_eV": 0.0, "states_at_fermi_level_per_eV_per_atom": 1.02, "unenhanced_sommerfeld_coefficient_mJ_per_K2_per_mol_of_atoms": 2.41, "density_g_per_cm3": 4.94, "volume_Å3_per_atom": 20.17, "magnetic_order": "none", "dimensions_of_bonding": 3, "is_polar": false, "nearest_neighbours_Å": {"Zr–Co": 2.41, "Sc–Co": 2.57}, "neighbours": {"Sc": "3 Co (1 at 2.57, 1 at 2.71 and 1 at 3.05 Å, the nearest two 100° apart), 5 Zr at 3.19 to 3.71 Å and 6 Sc (3 at 3.25, 1 at 3.26 and 2 at 3.27 Å)", "Zr": "2 Co at 2.41 and 2.54 Å (134° apart), 10 Sc at 3.19 to 3.71 Å and 2 Zr at 3.47 Å [1 more Co at 3.57 Å]", "Co": "2 Zr at 2.41 and 2.54 Å and 6 Sc (2 at 2.57, 2 at 2.71 and 2 at 3.05 Å)"}, "lowest_mixture_of_other_formulas": [{"formula": "ScZrCo2", "space_group": "Fm-3m", "share_of_atoms": 0.5, "formation_energy_eV_per_atom": -0.344, "structure_is_from": "the Materials Project"}, {"formula": "Sc", "share_of_atoms": 0.359}, {"formula": "ScZr8", "space_group": "P6/mmm", "share_of_atoms": 0.141, "formation_energy_eV_per_atom": -0.02, "structure_is_by_analogy": true}], "energy_above_that_mixture_meV_per_atom": 49}, "structure": {"cell": {"a": 6.32, "b": 8.787, "c": 5.81}, "sites": [["Sc", "8d", 0.1765, 0.0642, 0.1785], ["Zr", "4c", 0.0388, 0.25, 0.6259], ["Co", "4c", 0.3919, 0.25, 0.4673]], "relaxed_in": "r²SCAN", "before_relaxation": {"source": "a calculated one from the Alexandria database", "space_group": "Pnma", "cell": {"a": 6.342, "b": 8.762, "c": 5.815}, "sites": [["Sc", "8d", 0.1786, 0.0634, 0.1766], ["Zr", "4c", 0.0339, 0.25, 0.6291], ["Co", "4c", 0.3899, 0.25, 0.4585]]}}, "notes_on_the_results": {"notes": ["The relaxed crystal is itself among the listed phases, one from Alexandria.", "No lower state came from starting with parallel or opposed spins."]}, "run_times": {"relaxation_and_ground_state": ["The learned potential PET-OMat, first guess at the structure, which DFT may not use (16 atoms): 10 s on 4 vCPUs (AMD EPYC).", "r²SCAN single point (16 atoms, 36 k-points, spin-polarised): 37 s on 4 vCPUs (Intel Xeon 6975P-C).", "r²SCAN single point (16 atoms, 294 k-points): 20 s on 16 vCPUs (AMD EPYC).", "r²SCAN relaxation (16 atoms, 120 k-points, 6 steps): 1.9 min on 4 vCPUs (Intel Xeon Platinum 8175M).", "r²SCAN single point, 15 runs (spin-polarised, light settings): from 18 s (16 atoms, 150 k-points) to 88 s (32 atoms, 80 k-points) on 16 vCPUs, summing to 8.0 min.", "r²SCAN single point, 2 runs (16 atoms, light settings): 15 s (160 k-points) and 25 s (150 k-points) on 4 vCPUs.", "r²SCAN single point with band energies (16 atoms, 150 k-points, bands at 145 k-points): 68 s on 4 vCPUs (Intel Xeon 6975P-C).", "Together these used 2.5 vCPU-hours."]}}